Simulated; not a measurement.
{"material": "Hf₃Si₂ on ZnTe(001)", "family": "semiconductors under one contact", "design": {"semiconductor": "ZnTe", "face": "(001)", "contact": "Hf3Si2"}, "name": "Hf₃Si₂ on ZnTe(001)", "semiconductor": "ZnTe", "semiconductor_face": "(001)", "contact": "Hf3Si2", "contact_structure": "U₃Si₂ type", "contact_space_group": "P4/mbm", "spin": "none, so any magnetic order is left out", "terminating_element": null, "segregated_element": null, "method": "Periodic cells of alternating semiconductor and contact, each with two interfaces and its own orientation of the contact, which takes the strain. The learned potential PET-MAD chose each cell's endings and arrangement. Our DFT code then relaxed all but the semiconductor's middle in r²SCAN (PAW, 480 eV). A barrier joins r²SCAN's Fermi level to the bulk's HSE06 band edges through the electrostatic potential in that middle, with spin–orbit coupling in the valence edge. It and the interface energy are means of the cell's two interfaces. The interface energy is against the bulk semiconductor and the strained contact, whose strain energy is the learned potential's, at the chemical potentials given, and against the pure element for any added atoms. A relaxation has settled once its forces are under 0.12 eV/Å and the next step promises under 0.03 eV, or once they are under 0.35 eV/Å and two steps have gained under 0.03 eV.", "check_against_measurements": {"summary": "The calculated electron barriers were compared with 84 published values, for cleanly laid metals and a few silicides on 16 semiconductors, and their difference between two semiconductors under one contact was 0.42 eV off (root mean square), or 0.38 eV without two partly finished cases. Diamond, SiC, GaN and ZnO were then set aside, as their barriers had been 0.6 to 1.2 eV off in separate checks of changing the contact, and on the other eleven it was 0.30 eV off, against 0.58 eV for predicting none, with barriers that were 0.16 eV too low on average, and nearly 0.4 eV on ZnS, ZnTe and CdTe. The difference between two contacts on one III–V crystal was worse than predicting none, and so was that between two nitrides or other such compounds on Si or Ge. On Ge, counting a later comparison, six of the seven contacts that were calculated under 0.35 eV measure 0.49 to 0.60. The ordered alloys, InAs, GaSb, AlSb, AlP, BP, BAs, BeTe, CdSe, the polar faces of CdS, compound contacts on any of these but Si and Ge, hole barriers, interface energies and the effect of changing the face are unchecked.", "properties": {"electron barrier": {"bar": "missed, with an error in a change of 0.42 eV, against a bar of 0.40 and 1.50 for predicting no change, once two partly finished cases are counted", "least_change_taken_as_resolved": "0.45 eV"}}, "failed": {"a barrier's change between two contacts on one III–V crystal": "an error in a change of 0.22 eV, against a bar of 0.40 and 0.17 for predicting no change", "a barrier's change between two nitrides or other such compounds on Si or Ge": "an error in a change of 0.36 eV, against a bar of 0.40 and 0.26 for predicting no change"}}, "notes": ["with one cell, the barrier is that of the arrangement found, and another search could give a different one", "every interface is clean and at 0 K; the search lets the outer 3 to 4 Å of each crystal mix, which for a reactive metal can take up most or all of the contact, as that may be only 11 Å thick", "the search is short and can miss the lowest arrangement, and the barriers have no image lowering or band bending", "the k-mesh is shifted to leave out the zone's centre, so states at a band's very edge aren't sampled; a negative barrier means that the Fermi level lies in the band, and its size is rough", "VASP supplied the band edges' small steps from the k-mesh to the true extrema, and the spin–orbit shift"], "caution": "Some of these results are doubtful; see the notes after them.", "electron_barrier_eV": 1.49, "hole_barrier_eV": 0.47, "hse06_band_gap_eV": 1.96, "interface_energy_J_per_m2": 0.59, "values_are": "means over the cells", "cells_without_a_result": 0, "barrier_standard_error_eV": 0.14, "barrier_standard_error_is": "from the 0.14 eV by which such a contact's cells usually scatter", "chemical_potentials_against_the_elements_eV": {"Zn": -0.57, "Te": -0.57, "Hf": -0.7, "Si": -1.05}, "cells": [{"contact_face": "(001)", "contact_strains_percent": [-2.4, -2.4], "area_angstrom2": 93.5, "formula": "Hf45Si24Te46Zn40", "electron_barrier_eV": 1.49, "hole_barrier_eV": 0.47, "interface_energy_J_per_m2": 0.59, "k_mesh": [4, 4, 1], "largest_force_eV_per_angstrom": 0.053, "relaxation_settled": true, "thickest_mixed_layer_angstrom": 1.0, "contact_atoms": 69, "contact_atoms_over_3.6_angstrom_from_the_semiconductors": 47, "structure_from_the_learned_potential": {"lattice_angstrom": [[4.324, 8.647, 0.0], [-8.647, 4.324, 0.0], [-4.22, 0.922, 40.141]], "species": ["Hf", "Hf", "Hf", "Si", "Si", "Si", "Si", "Si", "Si", "Si", "Si", "Hf", "Hf", "Hf", "Hf", "Hf", "Hf", "Hf", "Hf", "Hf", "Zn", "Zn", "Te", "Hf", "Te", "Te", "Te", "Te", "Zn", "Zn", "Zn", "Te", "Te", "Te", "Te", "Te", "Zn", "Zn", "Zn", "Zn", "Zn", "Te", "Te", "Te", "Te", "Te", "Zn", "Zn", "Zn", "Zn", "Zn", "Te", "Te", "Te", "Te", "Te", "Zn", "Zn", "Zn", "Zn", "Zn", "Te", "Te", "Te", "Te", "Te", "Zn", "Zn", "Zn", "Zn", "Zn", "Te", "Te", "Te", "Te", "Te", "Zn", "Zn", "Zn", "Zn", "Zn", "Te", "Te", "Te", "Te", "Te", "Zn", "Zn", "Zn", "Zn", "Zn", "Te", "Te", "Te", "Te", "Te", "Zn", "Zn", "Zn", "Zn", "Zn", "Te", "Te", "Te", "Te", "Te", "Te", "Hf", "Hf", "Hf", "Hf", "Hf", "Hf", "Hf", "Hf", "Si", "Si", "Si", "Si", "Si", "Si", "Hf", "Si", "Hf", "Hf", "Si", "Hf", "Hf", "Hf", "Hf", "Hf", "Hf", "Hf", "Hf", "Hf", "Si", "Si", "Si", "Si", "Si", "Si", "Si", "Si", "Hf", "Hf", "Hf", "Hf", "Hf", "Hf", "Hf", "Hf", "Hf", "Hf", "Hf", "Hf"], "cartesian_positions_angstrom": [[-4.371, 6.495, -16.774], [-0.049, 4.329, -16.745], [-2.206, 10.813, -16.746], [-2.761, 4.31, -16.721], [-3.836, 2.157, -16.722], [-5.978, 8.67, -16.721], [-2.181, 8.092, -16.718], [-0.059, 1.646, -16.715], [-6.556, 4.891, -16.716], [-4.901, 10.821, -16.708], [-0.02, 7.011, -16.707], [2.119, 8.653, -16.645], [-4.794, 4.031, -14.976], [-1.886, 6.061, -14.962], [-3.938, 8.957, -14.961], [-6.851, 6.943, -14.943], [-0.356, 9.008, -14.908], [-4.062, 12.624, -14.907], [-1.852, 2.487, -14.898], [1.781, 6.147, -14.854], [-2.198, 10.825, -13.928], [-0.056, 4.334, -13.825], [-4.36, 6.467, -13.51], [2.091, 8.622, -12.881], [-0.237, 6.939, -12.75], [-4.015, 2.309, -12.738], [0.078, 1.707, -12.741], [-4.601, 10.756, -12.649], [-6.467, 8.617, -12.507], [-2.069, 2.211, -10.61], [-2.234, 10.827, -10.42], [-6.446, 4.606, -9.982], [-2.198, 8.399, -9.975], [-2.148, 4.611, -9.985], [-6.494, 8.622, -9.926], [2.159, 8.431, -9.888], [-0.022, 4.337, -8.461], [-4.339, 8.633, -8.439], [-4.293, 4.363, -8.412], [-8.536, 4.334, -8.384], [-0.097, 8.613, -8.378], [0.002, 10.813, -6.904], [-4.325, 6.503, -6.852], [-4.316, 10.8, -6.887], [-0.013, 2.184, -6.885], [0.006, 6.462, -6.857], [2.162, 6.486, -5.35], [-2.162, 2.162, -5.35], [-2.162, 6.486, -5.35], [-2.162, 10.809, -5.35], [-6.486, 6.486, -5.35], [2.162, 8.647, -3.822], [-2.162, 4.324, -3.822], [-2.162, 8.647, -3.822], [-6.486, 4.324, -3.822], [-6.486, 8.647, -3.822], [-4.324, 8.647, -2.293], [0.0, 0.0, -2.293], [0.0, 4.324, -2.293], [0.0, 8.647, -2.293], [-4.324, 4.324, -2.293], [-4.324, 10.809, -0.764], [0.0, 2.162, -0.764], [0.0, 6.486, -0.764], [0.0, 10.809, -0.764], [-4.324, 6.486, -0.764], [-2.162, 6.486, 0.764], [-2.162, 10.809, 0.764], [-6.486, 6.486, 0.764], [2.162, 6.486, 0.764], [-2.162, 2.162, 0.764], [-2.162, 8.647, 2.293], [-6.486, 4.324, 2.293], [-6.486, 8.647, 2.293], [2.162, 8.647, 2.293], [-2.162, 4.324, 2.293], [0.0, 4.324, 3.822], [0.0, 8.647, 3.822], [-4.324, 4.324, 3.822], [-4.324, 8.647, 3.822], [-8.647, 4.324, 3.822], [0.0, 6.486, 5.35], [0.0, 10.809, 5.35], [-4.324, 6.486, 5.35], [-4.324, 10.809, 5.35], [0.0, 2.162, 5.35], [-6.486, 6.448, 6.836], [2.151, 6.521, 6.87], [-2.19, 2.179, 6.919], [-2.123, 6.486, 6.929], [-2.158, 10.79, 6.874], [2.115, 4.307, 8.293], [-6.437, 4.305, 8.38], [-2.099, 4.322, 8.5], [-2.205, 8.69, 8.487], [2.175, 8.637, 8.503], [-4.293, 5.354, 9.566], [0.085, 3.15, 9.585], [-4.451, 7.737, 9.694], [0.094, 0.76, 9.812], [-0.014, 8.806, 9.927], [-4.059, 2.154, 11.844], [-5.64, 8.833, 11.966], [-0.589, 7.103, 11.985], [-3.694, 12.015, 11.996], [-4.279, 5.41, 12.775], [-0.077, 3.022, 12.771], [-5.99, 3.343, 14.048], [0.597, 5.597, 14.083], [0.349, 9.078, 14.105], [-2.52, 3.467, 14.105], [-2.5, 7.178, 14.143], [-4.561, 10.103, 14.155], [-6.144, 7.036, 14.151], [-0.406, 0.536, 14.178], [-1.551, 5.259, 15.839], [-6.97, 5.23, 15.884], [-2.144, 1.46, 15.917], [-4.274, 7.976, 15.921], [-4.282, 2.527, 15.919], [2.238, 4.72, 15.95], [-4.267, 5.249, 15.944], [-0.474, 7.395, 15.954], [-2.095, 9.571, 15.975], [0.048, 3.092, 15.968], [-3.703, 11.747, 15.989], [2.225, 7.406, 16.0], [0.477, 5.565, 17.812], [-5.987, 3.429, 17.817], [-0.365, 0.617, 17.813], [-2.53, 7.071, 17.8], [-2.433, 3.529, 17.78], [-4.587, 9.994, 17.835], [-6.1, 6.974, 17.795], [0.385, 9.152, 17.827], [2.237, 4.697, 19.681], [-4.248, 2.547, 19.68], [-1.557, 5.261, 19.677], [-3.716, 11.752, 19.684], [-2.118, 1.481, 19.68], [-4.273, 7.951, 19.677], [-6.973, 5.241, 19.682], [-0.489, 7.398, 19.682], [2.221, 7.413, 19.686], [-4.264, 5.25, 19.677], [0.059, 3.088, 19.677], [-2.101, 9.572, 19.681], [0.491, 5.58, 21.552], [-6.004, 3.413, 21.546], [-0.373, 0.602, 21.551], [-2.521, 7.091, 21.548], [-2.435, 3.526, 21.553], [-4.58, 9.989, 21.55], [-6.088, 6.98, 21.553], [0.377, 9.157, 21.553]]}, "structure_relaxed_in_r2scan": {"lattice_angstrom": [[4.324, 8.647, 0.0], [-8.647, 4.324, 0.0], [-4.216, 0.917, 40.122]], "species": ["Hf", "Hf", "Hf", "Si", "Si", "Si", "Si", "Si", "Si", "Si", "Si", "Hf", "Hf", "Hf", "Hf", "Hf", "Hf", "Hf", "Hf", "Hf", "Zn", "Zn", "Te", "Hf", "Te", "Te", "Te", "Te", "Zn", "Zn", "Zn", "Te", "Te", "Te", "Te", "Te", "Zn", "Zn", "Zn", "Zn", "Zn", "Te", "Te", "Te", "Te", "Te", "Zn", "Zn", "Zn", "Zn", "Zn", "Te", "Te", "Te", "Te", "Te", "Zn", "Zn", "Zn", "Zn", "Zn", "Te", "Te", "Te", "Te", "Te", "Zn", "Zn", "Zn", "Zn", "Zn", "Te", "Te", "Te", "Te", "Te", "Zn", "Zn", "Zn", "Zn", "Zn", "Te", "Te", "Te", "Te", "Te", "Zn", "Zn", "Zn", "Zn", "Zn", "Te", "Te", "Te", "Te", "Te", "Zn", "Zn", "Zn", "Zn", "Zn", "Te", "Te", "Te", "Te", "Te", "Te", "Hf", "Hf", "Hf", "Hf", "Hf", "Hf", "Hf", "Hf", "Si", "Si", "Si", "Si", "Si", "Si", "Hf", "Si", "Hf", "Hf", "Si", "Hf", "Hf", "Hf", "Hf", "Hf", "Hf", "Hf", "Hf", "Hf", "Si", "Si", "Si", "Si", "Si", "Si", "Si", "Si", "Hf", "Hf", "Hf", "Hf", "Hf", "Hf", "Hf", "Hf", "Hf", "Hf", "Hf", "Hf"], "cartesian_positions_angstrom": [[-4.37, 6.499, -16.807], [-0.047, 4.33, -16.754], [-2.203, 10.816, -16.776], [-2.752, 4.309, -16.74], [-3.834, 2.161, -16.729], [-5.991, 8.677, -16.722], [-2.178, 8.106, -16.742], [-0.054, 1.645, -16.727], [-6.556, 4.888, -16.744], [-4.9, 10.816, -16.719], [-0.022, 7.015, -16.708], [2.122, 8.658, -16.624], [-4.795, 4.051, -14.981], [-1.906, 6.069, -14.962], [-3.923, 8.942, -14.948], [-6.854, 6.94, -14.936], [-0.37, 9.021, -14.909], [-4.048, 12.608, -14.919], [-1.827, 2.495, -14.905], [1.773, 6.145, -14.85], [-2.196, 10.833, -13.926], [-0.08, 4.348, -13.833], [-4.366, 6.469, -13.482], [2.086, 8.628, -12.937], [-0.254, 6.957, -12.771], [-4.005, 2.33, -12.766], [0.102, 1.671, -12.758], [-4.634, 10.729, -12.687], [-6.493, 8.619, -12.52], [-2.081, 2.206, -10.597], [-2.212, 10.83, -10.374], [-6.433, 4.612, -9.98], [-2.199, 8.399, -9.981], [-2.155, 4.604, -9.972], [-6.495, 8.562, -9.939], [2.157, 8.423, -9.911], [-0.026, 4.336, -8.457], [-4.337, 8.638, -8.438], [-4.29, 4.354, -8.395], [-8.528, 4.339, -8.384], [-0.103, 8.616, -8.378], [0.001, 10.809, -6.898], [-4.326, 6.504, -6.85], [-4.318, 10.804, -6.888], [-0.012, 2.182, -6.881], [0.01, 6.466, -6.859], [2.162, 6.486, -5.35], [-2.162, 2.162, -5.35], [-2.162, 6.486, -5.35], [-2.162, 10.809, -5.35], [-6.486, 6.486, -5.35], [2.162, 8.647, -3.822], [-2.162, 4.324, -3.822], [-2.162, 8.647, -3.822], [-6.486, 4.324, -3.822], [-6.486, 8.647, -3.822], [-4.324, 8.647, -2.293], [0.0, 0.0, -2.293], [0.0, 4.324, -2.293], [0.0, 8.647, -2.293], [-4.324, 4.324, -2.293], [-4.324, 10.809, -0.764], [0.0, 2.162, -0.764], [0.0, 6.486, -0.764], [0.0, 10.809, -0.764], [-4.324, 6.486, -0.764], [-2.162, 6.486, 0.764], [-2.162, 10.809, 0.764], [-6.486, 6.486, 0.764], [2.162, 6.486, 0.764], [-2.162, 2.162, 0.764], [-2.162, 8.647, 2.293], [-6.486, 4.324, 2.293], [-6.486, 8.647, 2.293], [2.162, 8.647, 2.293], [-2.162, 4.324, 2.293], [0.0, 4.324, 3.822], [0.0, 8.647, 3.822], [-4.324, 4.324, 3.822], [-4.324, 8.647, 3.822], [-8.647, 4.324, 3.822], [0.0, 6.486, 5.35], [0.0, 10.809, 5.35], [-4.324, 6.486, 5.35], [-4.324, 10.809, 5.35], [0.0, 2.162, 5.35], [-6.486, 6.448, 6.834], [2.15, 6.516, 6.86], [-2.193, 2.177, 6.92], [-2.121, 6.491, 6.928], [-2.159, 10.806, 6.863], [2.102, 4.313, 8.3], [-6.431, 4.302, 8.393], [-2.123, 4.329, 8.502], [-2.214, 8.713, 8.489], [2.178, 8.627, 8.502], [-4.309, 5.36, 9.618], [0.056, 3.192, 9.595], [-4.453, 7.75, 9.683], [0.1, 0.798, 9.785], [-0.015, 8.808, 9.898], [-4.045, 2.153, 11.86], [-5.689, 8.867, 11.964], [-0.568, 7.112, 11.98], [-3.698, 12.019, 12.001], [-4.267, 5.428, 12.776], [-0.074, 2.99, 12.774], [-5.996, 3.317, 14.038], [0.606, 5.603, 14.081], [0.352, 9.073, 14.095], [-2.52, 3.474, 14.08], [-2.463, 7.188, 14.133], [-4.57, 10.094, 14.149], [-6.148, 7.033, 14.133], [-0.415, 0.522, 14.172], [-1.55, 5.254, 15.855], [-6.961, 5.227, 15.895], [-2.14, 1.459, 15.934], [-4.264, 7.977, 15.927], [-4.281, 2.521, 15.932], [2.247, 4.723, 15.97], [-4.262, 5.243, 15.957], [-0.467, 7.388, 15.961], [-2.09, 9.567, 15.99], [0.054, 3.091, 15.99], [-3.695, 11.748, 15.984], [2.231, 7.405, 16.048], [0.464, 5.56, 17.806], [-5.986, 3.43, 17.817], [-0.35, 0.612, 17.801], [-2.525, 7.067, 17.784], [-2.433, 3.518, 17.777], [-4.576, 9.982, 17.827], [-6.083, 6.977, 17.787], [0.39, 9.153, 17.824], [2.238, 4.694, 19.668], [-4.249, 2.546, 19.677], [-1.561, 5.259, 19.666], [-3.71, 11.746, 19.675], [-2.114, 1.474, 19.671], [-4.264, 7.95, 19.672], [-6.963, 5.241, 19.669], [-0.483, 7.391, 19.674], [2.227, 7.409, 19.682], [-4.259, 5.247, 19.665], [0.058, 3.088, 19.646], [-2.095, 9.569, 19.678], [0.482, 5.568, 21.536], [-6.004, 3.41, 21.524], [-0.359, 0.604, 21.528], [-2.519, 7.086, 21.528], [-2.424, 3.519, 21.533], [-4.577, 9.982, 21.526], [-6.086, 6.987, 21.536], [0.379, 9.153, 21.528]]}}], "notes_on_the_results": {"notes": ["in cell 1 the two interfaces together are rich in the semiconductor's anions, as the search could choose among a face's endings and add atoms; a real contact with fewer to draw on could have another barrier", "the chemical potentials given are in the middle of the range that the two crystals allow; the search could add or remove atoms at those, as if from a reservoir, and the interface energy includes what that gained; had the two crystals been their only source, with pure elements left over, the same cells would give about 1.4 J/m², or less if those elements reacted in turn", "the calculated gap is 0.2 to 0.4 eV narrower than the measured one"]}, "run_times": ["structure search with the learned potential PET-MAD, 2 runs (155 to 175 atoms): 906 to 1,095 s each on 16 vCPUs (AMD EPYC).", "r²SCAN relaxation in our DFT code (155 atoms): 371 s on 16 vCPUs (AMD EPYC).", "r²SCAN single point in our DFT code (155 atoms): 1,406 s on 60 vCPUs (AMD EPYC)."]}